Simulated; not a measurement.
{"formula": "Rb2NaInF6", "space_group": "Fm-3m", "property": "spin–orbit splittings at the band edges", "method": {"name": "r²SCAN with spin–orbit coupling", "program": "dft", "known_error": "In our tests on 11 semiconductors with no atom heavier than tellurium, r²SCAN's split-off energies were typically 5% under the measured ones (in Carrier and Wei, arXiv:cond-mat/0403409), while its gaps are usually too narrow, and its spin splittings have had only one test against measurement (Sakano et al., arXiv:1205.3005)."}, "notes": ["The bands, and so the gap, were made self-consistent with spin–orbit coupling, with no atom moved.", "The crystal has an inversion, which with time reversal keeps every level twofold, so no band's spins are split.", "The remaining notes are on the crystal's structure and ground state.", "The gap of a halide in r²SCAN is typically 25 to 35% too narrow, by our tests."], "structure": {"cell": {"a": 8.659}, "sites": [["Rb", "8c", 0.25, 0.25, 0.25], ["Na", "4a", 0, 0, 0], ["In", "4b", 0.5, 0.5, 0.5], ["F", "24e", 0.2602, 0, 0]], "relaxed_in": "r²SCAN", "starting_structure": "a calculated one from the Open Quantum Materials Database"}, "values": {"r²SCAN_gap_without_the_coupling_eV": 6.46, "r²SCAN_gap_with_the_coupling_eV": 6.45, "valence_top_at": "L", "conduction_bottom_at": "Γ", "valence_spin_splitting_meV": 0, "valence_spin_splitting_coefficient_α_eV_Å": 0, "conduction_spin_splitting_meV": 0, "conduction_spin_splitting_coefficient_α_eV_Å": 0}, "ground_state": {"method": "r²SCAN", "program": "dft", "energy_above_hull_meV_per_atom": 0, "magnetic_order": "none"}, "notes_on_the_results": {"notes": ["Without the coupling, neither edge is a threefold level that lies clear of the other bands, so no split-off energy is given.", "The remaining notes are on the crystal's structure and ground state.", "The crystal's relaxation began in space group I4/m with 10 atoms in the primitive cell, and ended within 0.03 Å of the higher symmetry of space group Fm-3m."]}, "run_times": {"this_property": ["r²SCAN+SOC single point with band energies (10 atoms, 4×4×4 k-mesh, with a search for the band edges over many further k-points): 8 s on 16 vCPUs (Intel Xeon)."]}}